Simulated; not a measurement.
{"formula": "NaLiGa2Si4O12", "space_group": "C2", "property": "orbital make-up of the electronic states", "method": {"name": "r²SCAN, with Löwdin's projections of the states", "program": "our DFT code", "known_error": "In our tests on 61 crystals, our DFT code and VASP agreed within 0.05 eV on a centre and 1 point on a share nine times in ten, but another choice of orbitals often changes a share by 10 to 60% of itself, and typically moves a centre by 0.1 eV, or by 0.3 for an early metal's d and 0.7 for a metal's p."}, "notes": ["Our DFT code projects the states on free atoms' orbitals, made orthogonal by Löwdin's method, and our own script averages over energy, so counts and shares are approximate.", "A shell's centre is the mean energy of the middle 80% of its filled states, over all its element's atoms, and its marks are the means around their 10% and 90% points. Its count includes its share of the bonds, so a formally empty shell has one too.", "What a shell has below the lowest energy that is counted, as in the 2s bands of N, O and F, is left out, so its count can be short.", "Energies are from the valence-band top, and states are counted down to −12 eV, or −17 for Ga 4s. A shell may have gaps between its marks, so its centre is a mean and needn't be a level. Weight in a distant band can pull a mark far out, and the centre too.", "The shares of the highest filled and the lowest empty state are means over any states that are degenerate with them. Those within 0.3 eV can differ, since a flatter band nearby can outweigh that state.", "The remaining notes are on the crystal's structure and ground state.", "The gap in r²SCAN is typically 20 to 30% too narrow, by our tests."], "caution": "Some of these results are doubtful; see the notes after them.", "structure": {"cell": {"a": 9.553, "b": 8.652, "c": 5.275, "beta": 108.91}, "sites": [["Na", "2a", 0, -0.0017, 0], ["Li", "2b", 0, 0.551, 0.5], ["Ga", "2a", 0, 0.3925, 0], ["Ga", "2b", 0, 0.1958, 0.5], ["Si", "4c", 0.2049, 0.7036, 0.0028], ["Si", "4c", 0.2061, 0.8859, 0.5055], ["O", "4c", 0.1123, 0.3777, 0.3892], ["O", "4c", 0.1138, 0.2153, 0.8881], ["O", "4c", 0.1339, 0.5359, 0.9244], ["O", "4c", 0.1403, 0.0562, 0.4415], ["O", "4c", 0.1451, 0.8049, 0.7271], ["O", "4c", 0.1455, 0.787, 0.2262]], "relaxed_in": "r²SCAN", "starting_structure": "a calculated one from the Materials Project"}, "values": {"filled_shells": {"Ga 4s": {"electrons_per_atom": 0.5, "centre_eV": -6.14, "lower_mark_eV": -7.5, "upper_mark_eV": -3.5}, "Ga 4p": {"electrons_per_atom": 0.8, "centre_eV": -3.97, "lower_mark_eV": -5.7, "upper_mark_eV": -1.8}, "Si 3p": {"electrons_per_atom": 0.9, "centre_eV": -4.37, "lower_mark_eV": -6.7, "upper_mark_eV": -1.7}, "O 2p": {"electrons_per_atom": 5.1, "centre_eV": -2.53, "lower_mark_eV": -6.1, "upper_mark_eV": -0.5}}, "shares_within_0.3_eV_of_the_valence_band_top_percent": {"O 2p": 97, "Si 3p": 1, "the rest": 2}, "shares_within_0.3_eV_of_the_conduction_band_bottom_percent": {"Ga 4s": 25, "O 2p": 6, "Si 3p": 3, "Ga 4p": 1, "the rest": 66}, "shares_of_the_highest_filled_state_percent": {"O 2p": 98, "the rest": 2}, "shares_of_the_lowest_empty_state_percent": {"Ga 4s": 25, "O 2p": 3, "Si 3p": 2, "the rest": 70}}, "ground_state": {"method": "r²SCAN", "program": "our DFT code", "energy_above_hull_meV_per_atom": 10, "magnetic_order": "none"}, "notes_on_the_results": {"notes": ["The rest of the states lies in shells that aren't named, such as most elements' outer s, or in no orbital, as between the atoms. At the conduction-band bottom it is so large that the named shells are a poor description. Most metals' empty p shells aren't projected on, so their neighbours' counts and shares take in part of that weight."]}, "run_times": {"this_property": ["Our DFT code, r²SCAN single point with density of states (20 atoms, 80 k-points, 891-point k-mesh for the density of states): 94 s on 16 vCPUs (Intel Xeon)."]}}